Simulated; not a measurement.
{"material": "amorphous P₀.₆Ti₀.₄O₂.₃ on 4H-SiC", "family": "amorphous insulators on GaN and silicon carbide", "design": {"channel": "4H-SiC", "host": "P", "guest": "Ti", "share": 0.4, "nitrogen": 0}, "what": "one periodic stack of amorphous P₀.₆Ti₀.₄O₂.₃ and 4H-SiC(0001), with two interfaces", "formula": "Ti12C120H24O81P18Si120", "method": "Quenched from the melt with the learned potential PET-MAD, and partly relaxed in r²SCAN with the channel's inner planes held. The barriers use this stack's line-up, HSE06 edges for the channel, and dielectric-dependent PBE0 edges for the vibrating glass. The channel is two mirrored halves, whose backs are capped with hydrogen and face each other across a gap.", "check_against_measurements": {"summary": "Barriers for holes were compared with 18 photoemission values from three groups, mostly of simple oxides on GaN. A change of insulator within one group's values was 0.63 eV off, against 1.03 eV for predicting no change, but among the metal oxides alone it was hardly better than predicting no change. Barriers for electrons failed the same check (1.6 eV off, no better than no change), and oxynitrides, the interface's own dipole and the other properties are unchecked.", "properties": {"barrier for holes": {"bar": "missed, with an error in a change of 0.63 eV, where 0.5 was allowed and predicting no change gives 1.03", "least_change_taken_as_resolved": "0.65 eV"}}, "failed": {"barrier for electrons": "an error in a change of 1.63 eV, against a bar of 0.50 and 1.60 for predicting no change"}}, "caveats": ["The hybrid's gaps of these glasses can miss those of real films by about 2 eV either way. Silica's is 9.9 eV against a measured 8.9 (Afanas'ev and Stesmans, 2000), and MgO's barriers on GaN are 2.3 eV for holes and 0.1 for electrons, against a measured 1.2 and 2.8 (Supardan and colleagues, 2019)."], "caution": "Some of these results are doubtful; see the notes after them.", "quench_ps": 13.8, "barriers_ev": {"electrons": 0.583, "holes": 2.588}, "r2scan_gap_at_one_k_point_ev": 1.311, "largest_force_left_ev_angstrom": 0.073, "structure_from_learned_potential": {"lattice_angstrom": [[9.228, 5.328, 0.0], [-9.228, 5.328, 0.0], [0.0, 0.0, 46.373]], "sites_fractional": [["Si", 0.0078, 0.5088, 0.593], ["Si", 0.1686, 0.8334, 0.5912], ["Si", 0.0057, 0.0054, 0.5904], ["Si", 0.1686, 0.3318, 0.5906], ["Si", 0.3347, 0.6707, 0.5898], ["Si", 0.332, 0.1697, 0.5901], ["Si", 0.5017, 0.5008, 0.5922], ["Si", 0.6678, 0.8393, 0.5903], ["Si", 0.5029, 0.0041, 0.5886], ["Si", 0.6694, 0.3385, 0.5915], ["Si", 0.8325, 0.6648, 0.5925], ["Si", 0.8336, 0.1695, 0.5894], ["C", 0.1691, 0.6694, 0.5763], ["C", 0.3347, 0.003, 0.5779], ["C", 0.1679, 0.1684, 0.5754], ["C", 0.3349, 0.5013, 0.5785], ["C", 0.502, 0.8364, 0.5764], ["C", 0.5008, 0.3352, 0.5775], ["C", 0.6671, 0.6705, 0.5786], ["C", 0.8365, 0.0029, 0.5773], ["C", 0.6688, 0.1715, 0.5765], ["C", 0.838, 0.5025, 0.5779], ["C", 0.0001, 0.8344, 0.5788], ["C", 0.0023, 0.3369, 0.579], ["Si", 0.1664, 0.6668, 0.5364], ["Si", 0.3334, 0.0004, 0.5367], ["Si", 0.1669, 0.167, 0.5358], ["Si", 0.3337, 0.4999, 0.5371], ["Si", 0.5001, 0.8334, 0.536], ["Si", 0.5001, 0.3338, 0.5369], ["Si", 0.6666, 0.6672, 0.5372], ["Si", 0.834, 0.0002, 0.5364], ["Si", 0.6671, 0.1681, 0.5362], ["Si", 0.8346, 0.5007, 0.5372], ["Si", 0.9996, 0.8329, 0.5373], ["Si", 0.0003, 0.3344, 0.5372], ["C", 0.1667, 0.5, 0.5232], ["C", 0.3333, 0.8333, 0.5232], ["C", 0.1667, 1.0, 0.5232], ["C", 0.3333, 0.3333, 0.5232], ["C", 0.5, 0.6667, 0.5232], ["C", 0.5, 0.1667, 0.5232], ["C", 0.6667, 0.5, 0.5232], ["C", 0.8333, 0.8333, 0.5232], ["C", 0.6667, 1.0, 0.5232], ["C", 0.8333, 0.3333, 0.5232], ["C", 0.0, 0.6667, 0.5232], ["C", 0.0, 0.1667, 0.5232], ["Si", 0.1667, 0.5, 0.4824], ["Si", 0.3333, 0.8333, 0.4824], ["Si", 0.1667, 1.0, 0.4824], ["Si", 0.3333, 0.3333, 0.4824], ["Si", 0.5, 0.6667, 0.4824], ["Si", 0.5, 0.1667, 0.4824], ["Si", 0.6667, 0.5, 0.4824], ["Si", 0.8333, 0.8333, 0.4824], ["Si", 0.6667, 1.0, 0.4824], ["Si", 0.8333, 0.3333, 0.4824], ["Si", 0.0, 0.6667, 0.4824], ["Si", 0.0, 0.1667, 0.4824], ["C", 0.1667, 0.6667, 0.4688], ["C", 0.3333, 0.0, 0.4688], ["C", 0.1667, 0.1667, 0.4688], ["C", 0.3333, 0.5, 0.4688], ["C", 0.5, 0.8333, 0.4688], ["C", 0.5, 0.3333, 0.4688], ["C", 0.6667, 0.6667, 0.4688], ["C", 0.8333, 0.0, 0.4688], ["C", 0.6667, 0.1667, 0.4688], ["C", 0.8333, 0.5, 0.4688], ["C", 0.0, 0.8333, 0.4688], ["C", 0.0, 0.3333, 0.4688], ["Si", 0.1667, 0.6667, 0.4281], ["Si", 0.3333, 0.0, 0.4281], ["Si", 0.1667, 0.1667, 0.4281], ["Si", 0.3333, 0.5, 0.4281], ["Si", 0.5, 0.8333, 0.4281], ["Si", 0.5, 0.3333, 0.4281], ["Si", 0.6667, 0.6667, 0.4281], ["Si", 0.8333, 0.0, 0.4281], ["Si", 0.6667, 0.1667, 0.4281], ["Si", 0.8333, 0.5, 0.4281], ["Si", 0.0, 0.8333, 0.4281], ["Si", 0.0, 0.3333, 0.4281], ["C", 1.0, 0.5, 0.4146], ["C", 0.1667, 0.8333, 0.4146], ["C", 0.0, 0.0, 0.4146], ["C", 0.1667, 0.3333, 0.4146], ["C", 0.3333, 0.6667, 0.4146], ["C", 0.3333, 0.1667, 0.4146], ["C", 0.5, 0.5, 0.4146], ["C", 0.6667, 0.8333, 0.4146], ["C", 0.5, 1.0, 0.4146], ["C", 0.6667, 0.3333, 0.4146], ["C", 0.8333, 0.6667, 0.4146], ["C", 0.8333, 0.1667, 0.4146], ["Si", 1.0, 0.5, 0.3738], ["Si", 0.1667, 0.8333, 0.3738], ["Si", 0.0, 0.0, 0.3738], ["Si", 0.1667, 0.3333, 0.3738], ["Si", 0.3333, 0.6667, 0.3738], ["Si", 0.3333, 0.1667, 0.3738], ["Si", 0.5, 0.5, 0.3738], ["Si", 0.6667, 0.8333, 0.3738], ["Si", 0.5, 1.0, 0.3738], ["Si", 0.6667, 0.3333, 0.3738], ["Si", 0.8333, 0.6667, 0.3738], ["Si", 0.8333, 0.1667, 0.3738], ["C", 0.1667, 0.6667, 0.3602], ["C", 0.3333, 0.0, 0.3602], ["C", 0.1667, 0.1667, 0.3602], ["C", 0.3333, 0.5, 0.3602], ["C", 0.5, 0.8333, 0.3602], ["C", 0.5, 0.3333, 0.3602], ["C", 0.6667, 0.6667, 0.3602], ["C", 0.8333, 0.0, 0.3602], ["C", 0.6667, 0.1667, 0.3602], ["C", 0.8333, 0.5, 0.3602], ["C", 0.0, 0.8333, 0.3602], ["C", 0.0, 0.3333, 0.3602], ["H", 0.1667, 0.6667, 0.3371], ["H", 0.3333, 0.0, 0.3371], ["H", 0.1667, 0.1667, 0.3371], ["H", 0.3333, 0.5, 0.3371], ["H", 0.5, 0.8333, 0.3371], ["H", 0.5, 0.3333, 0.3371], ["H", 0.6667, 0.6667, 0.3371], ["H", 0.8333, 0.0, 0.3371], ["H", 0.6667, 0.1667, 0.3371], ["H", 0.8333, 0.5, 0.3371], ["H", 0.0, 0.8333, 0.3371], ["H", 0.0, 0.3333, 0.3371], ["Si", 0.9935, 0.5066, 0.0022], ["Si", 0.1596, 0.831, 0.9992], ["Si", 0.9917, 0.9974, 0.9993], ["Si", 0.1617, 0.3369, 0.0016], ["Si", 0.3299, 0.6647, 0.0023], ["Si", 0.3315, 0.1668, 0.9966], ["Si", 0.5113, 0.5046, 0.9976], ["Si", 0.66, 0.8336, 0.9969], ["Si", 0.4899, 0.9906, 0.9988], ["Si", 0.6668, 0.3317, 0.0013], ["Si", 0.8304, 0.6711, 0.0047], ["Si", 0.8285, 0.1688, 0.0004], ["C", 0.1646, 0.6679, 0.0146], ["C", 0.3283, 1.0, 0.012], ["C", 0.163, 0.167, 0.0112], ["C", 0.3367, 0.4985, 0.0128], ["C", 0.4948, 0.8311, 0.0139], ["C", 0.4986, 0.3328, 0.0118], ["C", 0.6628, 0.6697, 0.0143], ["C", 0.8296, 0.0022, 0.0126], ["C", 0.6595, 0.1613, 0.0134], ["C", 0.8265, 0.4997, 0.016], ["C", 0.9998, 0.8383, 0.015], ["C", 0.9948, 0.3361, 0.0141], ["Si", 0.1667, 0.6676, 0.0548], ["Si", 0.3325, 0.0001, 0.0533], ["Si", 0.1661, 0.1661, 0.0534], ["Si", 0.3352, 0.4999, 0.0541], ["Si", 0.4995, 0.8333, 0.0542], ["Si", 0.4996, 0.3334, 0.0535], ["Si", 0.6647, 0.667, 0.0544], ["Si", 0.8324, 1.0, 0.0536], ["Si", 0.6649, 0.1649, 0.0542], ["Si", 0.8319, 0.4995, 0.0556], ["Si", 0.0007, 0.8352, 0.0549], ["Si", 0.9988, 0.3335, 0.0547], ["C", 0.1667, 0.5, 0.0678], ["C", 0.3333, 0.8333, 0.0678], ["C", 0.1667, 1.0, 0.0678], ["C", 0.3333, 0.3333, 0.0678], ["C", 0.5, 0.6667, 0.0678], ["C", 0.5, 0.1667, 0.0678], ["C", 0.6667, 0.5, 0.0678], ["C", 0.8333, 0.8333, 0.0678], ["C", 0.6667, 1.0, 0.0678], ["C", 0.8333, 0.3333, 0.0678], ["C", 0.0, 0.6667, 0.0678], ["C", 0.0, 0.1667, 0.0678], ["Si", 0.1667, 0.5, 0.1086], ["Si", 0.3333, 0.8333, 0.1086], ["Si", 0.1667, 1.0, 0.1086], ["Si", 0.3333, 0.3333, 0.1086], ["Si", 0.5, 0.6667, 0.1086], ["Si", 0.5, 0.1667, 0.1086], ["Si", 0.6667, 0.5, 0.1086], ["Si", 0.8333, 0.8333, 0.1086], ["Si", 0.6667, 1.0, 0.1086], ["Si", 0.8333, 0.3333, 0.1086], ["Si", 0.0, 0.6667, 0.1086], ["Si", 0.0, 0.1667, 0.1086], ["C", 0.1667, 0.6667, 0.1222], ["C", 0.3333, 0.0, 0.1222], ["C", 0.1667, 0.1667, 0.1222], ["C", 0.3333, 0.5, 0.1222], ["C", 0.5, 0.8333, 0.1222], ["C", 0.5, 0.3333, 0.1222], ["C", 0.6667, 0.6667, 0.1222], ["C", 0.8333, 0.0, 0.1222], ["C", 0.6667, 0.1667, 0.1222], ["C", 0.8333, 0.5, 0.1222], ["C", 0.0, 0.8333, 0.1222], ["C", 0.0, 0.3333, 0.1222], ["Si", 0.1667, 0.6667, 0.1629], ["Si", 0.3333, 0.0, 0.1629], ["Si", 0.1667, 0.1667, 0.1629], ["Si", 0.3333, 0.5, 0.1629], ["Si", 0.5, 0.8333, 0.1629], ["Si", 0.5, 0.3333, 0.1629], ["Si", 0.6667, 0.6667, 0.1629], ["Si", 0.8333, 0.0, 0.1629], ["Si", 0.6667, 0.1667, 0.1629], ["Si", 0.8333, 0.5, 0.1629], ["Si", 0.0, 0.8333, 0.1629], ["Si", 0.0, 0.3333, 0.1629], ["C", 1.0, 0.5, 0.1763], ["C", 0.1667, 0.8333, 0.1763], ["C", 0.0, 0.0, 0.1763], ["C", 0.1667, 0.3333, 0.1763], ["C", 0.3333, 0.6667, 0.1763], ["C", 0.3333, 0.1667, 0.1763], ["C", 0.5, 0.5, 0.1763], ["C", 0.6667, 0.8333, 0.1763], ["C", 0.5, 1.0, 0.1763], ["C", 0.6667, 0.3333, 0.1763], ["C", 0.8333, 0.6667, 0.1763], ["C", 0.8333, 0.1667, 0.1763], ["Si", 1.0, 0.5, 0.2172], ["Si", 0.1667, 0.8333, 0.2172], ["Si", 0.0, 0.0, 0.2172], ["Si", 0.1667, 0.3333, 0.2172], ["Si", 0.3333, 0.6667, 0.2172], ["Si", 0.3333, 0.1667, 0.2172], ["Si", 0.5, 0.5, 0.2172], ["Si", 0.6667, 0.8333, 0.2172], ["Si", 0.5, 1.0, 0.2172], ["Si", 0.6667, 0.3333, 0.2172], ["Si", 0.8333, 0.6667, 0.2172], ["Si", 0.8333, 0.1667, 0.2172], ["C", 0.1667, 0.6667, 0.2308], ["C", 0.3333, 0.0, 0.2308], ["C", 0.1667, 0.1667, 0.2308], ["C", 0.3333, 0.5, 0.2308], ["C", 0.5, 0.8333, 0.2308], ["C", 0.5, 0.3333, 0.2308], ["C", 0.6667, 0.6667, 0.2308], ["C", 0.8333, 0.0, 0.2308], ["C", 0.6667, 0.1667, 0.2308], ["C", 0.8333, 0.5, 0.2308], ["C", 0.0, 0.8333, 0.2308], ["C", 0.0, 0.3333, 0.2308], ["H", 0.1667, 0.6667, 0.2539], ["H", 0.3333, 0.0, 0.2539], ["H", 0.1667, 0.1667, 0.2539], ["H", 0.3333, 0.5, 0.2539], ["H", 0.5, 0.8333, 0.2539], ["H", 0.5, 0.3333, 0.2539], ["H", 0.6667, 0.6667, 0.2539], ["H", 0.8333, 0.0, 0.2539], ["H", 0.6667, 0.1667, 0.2539], ["H", 0.8333, 0.5, 0.2539], ["H", 0.0, 0.8333, 0.2539], ["H", 0.0, 0.3333, 0.2539], ["O", 0.3656, 0.0232, 0.9134], ["P", 0.2276, 0.5026, 0.9479], ["O", 0.5485, 0.6361, 0.7677], ["O", 0.2587, 0.6276, 0.683], ["O", 0.98, 0.8344, 0.9227], ["Ti", 0.5281, 0.0049, 0.8163], ["O", 0.8305, 0.2463, 0.7556], ["O", 0.9707, 0.9891, 0.9635], ["Ti", 0.4847, 0.9535, 0.925], ["O", 0.9997, 0.5313, 0.8714], ["O", 0.2942, 0.6012, 0.761], ["O", 0.7904, 0.893, 0.6906], ["Ti", 0.2025, 0.6918, 0.647], ["O", 0.9763, 0.8073, 0.6817], ["P", 0.4063, 0.5888, 0.7814], ["O", 0.0699, 0.9811, 0.8685], ["O", 0.2019, 0.6139, 0.8334], ["P", 0.9921, 0.9762, 0.9306], ["P", 0.1697, 0.1685, 0.6405], ["O", 0.6491, 0.4264, 0.7357], ["O", 0.7008, 0.6389, 0.6774], ["O", 0.4965, 0.8355, 0.7072], ["O", 0.1312, 0.1123, 0.9234], ["P", 0.0321, 0.7383, 0.8], ["O", 0.4055, 0.864, 0.8453], ["O", 0.5291, 0.0103, 0.6242], ["Ti", 0.895, 0.1613, 0.835], ["O", 0.616, 0.0379, 0.78], ["O", 0.8091, 0.7367, 0.7255], ["O", 0.324, 0.8698, 0.6728], ["O", 0.9733, 0.5295, 0.9685], ["Ti", 0.658, 0.4942, 0.6487], ["O", 0.2626, 0.1415, 0.8308], ["P", 0.7559, 0.2639, 0.9448], ["O", 0.8651, 0.3705, 0.9241], ["O", 0.397, 0.7535, 0.9102], ["Ti", 0.0251, 0.4059, 0.8967], ["O", 0.0524, 0.423, 0.7295], ["O", 0.0305, 0.0341, 0.6258], ["O", 0.1252, 0.5259, 0.929], ["Ti", 0.953, 0.6661, 0.9462], ["O", 0.1769, 0.8253, 0.6258], ["P", 0.6651, 0.0143, 0.6373], ["O", 0.1374, 0.7147, 0.7822], ["Ti", 0.4, 0.6029, 0.8964], ["O", 0.8925, 0.2022, 0.8854], ["O", 0.1948, 0.4526, 0.8834], ["O", 0.2879, 0.228, 0.8802], ["P", 0.8985, 0.3052, 0.7238], ["O", 0.4684, 0.9628, 0.964], ["O", 0.8057, 0.1469, 0.6252], ["O", 0.8669, 0.9885, 0.9145], ["O", 0.3376, 0.6835, 0.6248], ["O", 0.9731, 0.6158, 0.8246], ["O", 0.5493, 0.512, 0.9621], ["P", 0.1681, 0.1299, 0.859], ["O", 0.4396, 0.7473, 0.8047], ["O", 0.1692, 0.3049, 0.6257], ["Ti", 0.1396, 0.6169, 0.7469], ["O", 0.4344, 0.6472, 0.8556], ["O", 0.3274, 0.4746, 0.9297], ["O", 0.304, 0.1667, 0.6254], ["O", 0.6871, 0.3288, 0.9657], ["O", 0.6473, 0.8325, 0.9635], ["P", 0.8316, 0.7678, 0.6918], ["P", 0.7981, 0.0325, 0.889], ["O", 0.6354, 0.1505, 0.9271], ["O", 0.6669, 0.8756, 0.6263], ["O", 0.9687, 0.3758, 0.8286], ["O", 0.041, 0.533, 0.6277], ["O", 0.5732, 0.1654, 0.7193], ["O", 0.3355, 0.1714, 0.9616], ["O", 0.1734, 0.173, 0.6716], ["P", 0.7688, 0.0883, 0.7693], ["O", 0.124, 0.8823, 0.8167], ["P", 0.0364, 0.528, 0.8398], ["O", 0.7583, 0.9844, 0.7461], ["P", 0.2431, 0.0453, 0.8041], ["O", 0.6596, 0.0297, 0.6689], ["O", 0.9439, 0.5897, 0.7448], ["P", 0.3396, 0.781, 0.6967], ["O", 0.8406, 0.6898, 0.9703], ["O", 0.8143, 0.9868, 0.8584], ["O", 0.3086, 0.6398, 0.9667], ["O", 0.0772, 0.1977, 0.8449], ["P", 0.6432, 0.3201, 0.7114], ["P", 0.3738, 0.7142, 0.8356], ["O", 0.6419, 0.9679, 0.8966], ["O", 0.8949, 0.7202, 0.787], ["Ti", 0.7918, 0.6059, 0.7511], ["O", 0.8188, 0.3758, 0.709], ["O", 0.13, 0.8097, 0.9648], ["O", 0.505, 0.3511, 0.9195], ["O", 0.3902, 0.0492, 0.8042], ["O", 0.757, 0.5505, 0.9262], ["O", 0.3341, 0.4731, 0.8028], ["O", 0.8696, 0.1073, 0.7949], ["O", 0.2484, 0.7715, 0.724], ["O", 0.1917, 0.0722, 0.7772], ["O", 0.5125, 0.4945, 0.6274], ["Ti", 0.3328, 0.1728, 0.9202], ["Ti", 0.6996, 0.9769, 0.7057], ["O", 0.6871, 0.1226, 0.8341], ["O", 0.8102, 0.6407, 0.627], ["O", 0.6669, 0.3487, 0.6262], ["O", 0.5721, 0.609, 0.9095], ["O", 0.1468, 0.3624, 0.9664], ["P", 0.6, 0.5093, 0.9297], ["O", 0.8265, 0.195, 0.9645], ["O", 0.8734, 0.1759, 0.7065], ["O", 0.6099, 0.3623, 0.6823]]}, "structure_after_r2scan": {"lattice_angstrom": [[9.228, 5.328, 0.0], [-9.228, 5.328, 0.0], [0.0, 0.0, 46.373]], "sites_fractional": [["Si", 0.0067, 0.5052, 0.5925], ["Si", 0.1687, 0.8312, 0.5914], ["Si", 0.0051, 0.0032, 0.5903], ["Si", 0.1681, 0.3297, 0.5905], ["Si", 0.3348, 0.6683, 0.5896], ["Si", 0.3315, 0.1672, 0.5902], ["Si", 0.5017, 0.4975, 0.5921], ["Si", 0.6682, 0.8359, 0.5898], ["Si", 0.5035, 0.0011, 0.5892], ["Si", 0.6686, 0.3342, 0.5908], ["Si", 0.8317, 0.6613, 0.5925], ["Si", 0.8335, 0.1665, 0.5893], ["C", 0.1688, 0.6673, 0.5762], ["C", 0.3354, 0.0011, 0.5783], ["C", 0.1678, 0.1665, 0.5754], ["C", 0.3349, 0.4991, 0.5785], ["C", 0.502, 0.834, 0.5763], ["C", 0.5002, 0.3323, 0.5774], ["C", 0.6671, 0.6675, 0.5786], ["C", 0.8366, 0.0006, 0.577], ["C", 0.6684, 0.1682, 0.5765], ["C", 0.8373, 0.5, 0.5777], ["C", 0.9996, 0.8319, 0.5791], ["C", 0.0018, 0.3342, 0.5789], ["Si", 0.1664, 0.6666, 0.5364], ["Si", 0.3337, 0.0001, 0.5369], ["Si", 0.1669, 0.1667, 0.5359], ["Si", 0.3337, 0.4994, 0.5371], ["Si", 0.5001, 0.8332, 0.5361], ["Si", 0.4997, 0.3331, 0.5368], ["Si", 0.6666, 0.6666, 0.5372], ["Si", 0.8342, 0.9999, 0.5364], ["Si", 0.6669, 0.1674, 0.5362], ["Si", 0.8346, 0.5002, 0.5371], ["Si", 0.9995, 0.8324, 0.5374], ["Si", 0.0002, 0.3338, 0.5371], ["C", 0.1667, 0.5, 0.5232], ["C", 0.3333, 0.8333, 0.5232], ["C", 0.1667, 1.0, 0.5232], ["C", 0.3333, 0.3333, 0.5232], ["C", 0.5, 0.6667, 0.5232], ["C", 0.5, 0.1667, 0.5232], ["C", 0.6667, 0.5, 0.5232], ["C", 0.8333, 0.8333, 0.5232], ["C", 0.6667, 1.0, 0.5232], ["C", 0.8333, 0.3333, 0.5232], ["C", 0.0, 0.6667, 0.5232], ["C", 0.0, 0.1667, 0.5232], ["Si", 0.1667, 0.5, 0.4824], ["Si", 0.3333, 0.8333, 0.4824], ["Si", 0.1667, 1.0, 0.4824], ["Si", 0.3333, 0.3333, 0.4824], ["Si", 0.5, 0.6667, 0.4824], ["Si", 0.5, 0.1667, 0.4824], ["Si", 0.6667, 0.5, 0.4824], ["Si", 0.8333, 0.8333, 0.4824], ["Si", 0.6667, 1.0, 0.4824], ["Si", 0.8333, 0.3333, 0.4824], ["Si", 0.0, 0.6667, 0.4824], ["Si", 0.0, 0.1667, 0.4824], ["C", 0.1667, 0.6667, 0.4688], ["C", 0.3333, 0.0, 0.4688], ["C", 0.1667, 0.1667, 0.4688], ["C", 0.3333, 0.5, 0.4688], ["C", 0.5, 0.8333, 0.4688], ["C", 0.5, 0.3333, 0.4688], ["C", 0.6667, 0.6667, 0.4688], ["C", 0.8333, 0.0, 0.4688], ["C", 0.6667, 0.1667, 0.4688], ["C", 0.8333, 0.5, 0.4688], ["C", 0.0, 0.8333, 0.4688], ["C", 0.0, 0.3333, 0.4688], ["Si", 0.1667, 0.6667, 0.4281], ["Si", 0.3333, 0.0, 0.4281], ["Si", 0.1667, 0.1667, 0.4281], ["Si", 0.3333, 0.5, 0.4281], ["Si", 0.5, 0.8333, 0.4281], ["Si", 0.5, 0.3333, 0.4281], ["Si", 0.6667, 0.6667, 0.4281], ["Si", 0.8333, 0.0, 0.4281], ["Si", 0.6667, 0.1667, 0.4281], ["Si", 0.8333, 0.5, 0.4281], ["Si", 0.0, 0.8333, 0.4281], ["Si", 0.0, 0.3333, 0.4281], ["C", 1.0, 0.5, 0.4146], ["C", 0.1667, 0.8333, 0.4146], ["C", 0.0, 0.0, 0.4146], ["C", 0.1667, 0.3333, 0.4146], ["C", 0.3333, 0.6667, 0.4146], ["C", 0.3333, 0.1667, 0.4146], ["C", 0.5, 0.5, 0.4146], ["C", 0.6667, 0.8333, 0.4146], ["C", 0.5, 1.0, 0.4146], ["C", 0.6667, 0.3333, 0.4146], ["C", 0.8333, 0.6667, 0.4146], ["C", 0.8333, 0.1667, 0.4146], ["Si", 1.0, 0.5, 0.3738], ["Si", 0.1667, 0.8333, 0.3738], ["Si", 0.0, 0.0, 0.3738], ["Si", 0.1667, 0.3333, 0.3738], ["Si", 0.3333, 0.6667, 0.3738], ["Si", 0.3333, 0.1667, 0.3738], ["Si", 0.5, 0.5, 0.3738], ["Si", 0.6667, 0.8333, 0.3738], ["Si", 0.5, 1.0, 0.3738], ["Si", 0.6667, 0.3333, 0.3738], ["Si", 0.8333, 0.6667, 0.3738], ["Si", 0.8333, 0.1667, 0.3738], ["C", 0.1667, 0.6667, 0.3602], ["C", 0.3333, 0.0, 0.3602], ["C", 0.1667, 0.1667, 0.3602], ["C", 0.3333, 0.5, 0.3602], ["C", 0.5, 0.8333, 0.3602], ["C", 0.5, 0.3333, 0.3602], ["C", 0.6667, 0.6667, 0.3602], ["C", 0.8333, 0.0, 0.3602], ["C", 0.6667, 0.1667, 0.3602], ["C", 0.8333, 0.5, 0.3602], ["C", 0.0, 0.8333, 0.3602], ["C", 0.0, 0.3333, 0.3602], ["H", 0.1667, 0.6667, 0.3371], ["H", 0.3333, 0.0, 0.3371], ["H", 0.1667, 0.1667, 0.3371], ["H", 0.3333, 0.5, 0.3371], ["H", 0.5, 0.8333, 0.3371], ["H", 0.5, 0.3333, 0.3371], ["H", 0.6667, 0.6667, 0.3371], ["H", 0.8333, 0.0, 0.3371], ["H", 0.6667, 0.1667, 0.3371], ["H", 0.8333, 0.5, 0.3371], ["H", 0.0, 0.8333, 0.3371], ["H", 0.0, 0.3333, 0.3371], ["Si", 0.9955, 0.5057, 0.0022], ["Si", 0.1615, 0.8305, 0.9997], ["Si", 0.9938, 0.9971, 0.9994], ["Si", 0.1628, 0.3368, 0.0014], ["Si", 0.3315, 0.6649, 0.0024], ["Si", 0.3329, 0.1651, 0.9969], ["Si", 0.513, 0.5029, 0.9978], ["Si", 0.6608, 0.8339, 0.9967], ["Si", 0.4918, 0.991, 0.9996], ["Si", 0.6692, 0.3308, 0.0012], ["Si", 0.832, 0.6706, 0.0044], ["Si", 0.8302, 0.1672, 0.0009], ["C", 0.1662, 0.6673, 0.0147], ["C", 0.3294, 0.9993, 0.0124], ["C", 0.1647, 0.1671, 0.011], ["C", 0.338, 0.4982, 0.0126], ["C", 0.4963, 0.8307, 0.014], ["C", 0.5003, 0.3315, 0.0117], ["C", 0.6643, 0.6694, 0.0139], ["C", 0.831, 0.0007, 0.0125], ["C", 0.6614, 0.161, 0.0135], ["C", 0.828, 0.4994, 0.0157], ["C", 0.001, 0.8377, 0.0149], ["C", 0.996, 0.3353, 0.0142], ["Si", 0.1667, 0.6674, 0.0548], ["Si", 0.3324, 0.9997, 0.0536], ["Si", 0.1663, 0.1662, 0.0534], ["Si", 0.3355, 0.4997, 0.054], ["Si", 0.4996, 0.833, 0.0542], ["Si", 0.5, 0.3331, 0.0535], ["Si", 0.6651, 0.6671, 0.0542], ["Si", 0.8325, 0.9996, 0.0536], ["Si", 0.6651, 0.1648, 0.0543], ["Si", 0.832, 0.4994, 0.0554], ["Si", 0.0008, 0.835, 0.0548], ["Si", 0.999, 0.3335, 0.0547], ["C", 0.1667, 0.5, 0.0678], ["C", 0.3333, 0.8333, 0.0678], ["C", 0.1667, 1.0, 0.0678], ["C", 0.3333, 0.3333, 0.0678], ["C", 0.5, 0.6667, 0.0678], ["C", 0.5, 0.1667, 0.0678], ["C", 0.6667, 0.5, 0.0678], ["C", 0.8333, 0.8333, 0.0678], ["C", 0.6667, 1.0, 0.0678], ["C", 0.8333, 0.3333, 0.0678], ["C", 0.0, 0.6667, 0.0678], ["C", 0.0, 0.1667, 0.0678], ["Si", 0.1667, 0.5, 0.1086], ["Si", 0.3333, 0.8333, 0.1086], ["Si", 0.1667, 1.0, 0.1086], ["Si", 0.3333, 0.3333, 0.1086], ["Si", 0.5, 0.6667, 0.1086], ["Si", 0.5, 0.1667, 0.1086], ["Si", 0.6667, 0.5, 0.1086], ["Si", 0.8333, 0.8333, 0.1086], ["Si", 0.6667, 1.0, 0.1086], ["Si", 0.8333, 0.3333, 0.1086], ["Si", 0.0, 0.6667, 0.1086], ["Si", 0.0, 0.1667, 0.1086], ["C", 0.1667, 0.6667, 0.1222], ["C", 0.3333, 0.0, 0.1222], ["C", 0.1667, 0.1667, 0.1222], ["C", 0.3333, 0.5, 0.1222], ["C", 0.5, 0.8333, 0.1222], ["C", 0.5, 0.3333, 0.1222], ["C", 0.6667, 0.6667, 0.1222], ["C", 0.8333, 0.0, 0.1222], ["C", 0.6667, 0.1667, 0.1222], ["C", 0.8333, 0.5, 0.1222], ["C", 0.0, 0.8333, 0.1222], ["C", 0.0, 0.3333, 0.1222], ["Si", 0.1667, 0.6667, 0.1629], ["Si", 0.3333, 0.0, 0.1629], ["Si", 0.1667, 0.1667, 0.1629], ["Si", 0.3333, 0.5, 0.1629], ["Si", 0.5, 0.8333, 0.1629], ["Si", 0.5, 0.3333, 0.1629], ["Si", 0.6667, 0.6667, 0.1629], ["Si", 0.8333, 0.0, 0.1629], ["Si", 0.6667, 0.1667, 0.1629], ["Si", 0.8333, 0.5, 0.1629], ["Si", 0.0, 0.8333, 0.1629], ["Si", 0.0, 0.3333, 0.1629], ["C", 1.0, 0.5, 0.1763], ["C", 0.1667, 0.8333, 0.1763], ["C", 0.0, 0.0, 0.1763], ["C", 0.1667, 0.3333, 0.1763], ["C", 0.3333, 0.6667, 0.1763], ["C", 0.3333, 0.1667, 0.1763], ["C", 0.5, 0.5, 0.1763], ["C", 0.6667, 0.8333, 0.1763], ["C", 0.5, 1.0, 0.1763], ["C", 0.6667, 0.3333, 0.1763], ["C", 0.8333, 0.6667, 0.1763], ["C", 0.8333, 0.1667, 0.1763], ["Si", 1.0, 0.5, 0.2172], ["Si", 0.1667, 0.8333, 0.2172], ["Si", 0.0, 0.0, 0.2172], ["Si", 0.1667, 0.3333, 0.2172], ["Si", 0.3333, 0.6667, 0.2172], ["Si", 0.3333, 0.1667, 0.2172], ["Si", 0.5, 0.5, 0.2172], ["Si", 0.6667, 0.8333, 0.2172], ["Si", 0.5, 1.0, 0.2172], ["Si", 0.6667, 0.3333, 0.2172], ["Si", 0.8333, 0.6667, 0.2172], ["Si", 0.8333, 0.1667, 0.2172], ["C", 0.1667, 0.6667, 0.2308], ["C", 0.3333, 0.0, 0.2308], ["C", 0.1667, 0.1667, 0.2308], ["C", 0.3333, 0.5, 0.2308], ["C", 0.5, 0.8333, 0.2308], ["C", 0.5, 0.3333, 0.2308], ["C", 0.6667, 0.6667, 0.2308], ["C", 0.8333, 0.0, 0.2308], ["C", 0.6667, 0.1667, 0.2308], ["C", 0.8333, 0.5, 0.2308], ["C", 0.0, 0.8333, 0.2308], ["C", 0.0, 0.3333, 0.2308], ["H", 0.1667, 0.6667, 0.2539], ["H", 0.3333, 0.0, 0.2539], ["H", 0.1667, 0.1667, 0.2539], ["H", 0.3333, 0.5, 0.2539], ["H", 0.5, 0.8333, 0.2539], ["H", 0.5, 0.3333, 0.2539], ["H", 0.6667, 0.6667, 0.2539], ["H", 0.8333, 0.0, 0.2539], ["H", 0.6667, 0.1667, 0.2539], ["H", 0.8333, 0.5, 0.2539], ["H", 0.0, 0.8333, 0.2539], ["H", 0.0, 0.3333, 0.2539], ["O", 0.3729, 0.0128, 0.9138], ["P", 0.2336, 0.5056, 0.9481], ["O", 0.5435, 0.5621, 0.7671], ["O", 0.2611, 0.6182, 0.681], ["O", 0.9842, 0.8334, 0.9226], ["Ti", 0.5642, 0.0374, 0.8193], ["O", 0.8635, 0.2402, 0.7557], ["O", 0.9761, 0.9896, 0.9634], ["Ti", 0.4948, 0.9481, 0.9265], ["O", 0.0221, 0.5325, 0.871], ["O", 0.3079, 0.5712, 0.7598], ["O", 0.7538, 0.8496, 0.6987], ["Ti", 0.1983, 0.6831, 0.6462], ["O", 0.956, 0.8041, 0.6801], ["P", 0.4041, 0.5314, 0.7803], ["O", 0.0804, 0.9652, 0.8672], ["O", 0.2338, 0.6292, 0.8349], ["P", 0.9989, 0.9758, 0.9308], ["P", 0.1673, 0.1663, 0.6404], ["O", 0.6662, 0.3762, 0.7359], ["O", 0.6871, 0.609, 0.6792], ["O", 0.4867, 0.8263, 0.7077], ["O", 0.1387, 0.1101, 0.9228], ["P", 0.0504, 0.7262, 0.7982], ["O", 0.4714, 0.8567, 0.838], ["O", 0.5332, 0.0039, 0.625], ["Ti", 0.917, 0.1639, 0.8364], ["O", 0.6394, 0.0603, 0.7829], ["O", 0.8146, 0.6893, 0.7258], ["O", 0.3104, 0.8591, 0.6743], ["O", 0.979, 0.5292, 0.9683], ["Ti", 0.6581, 0.4822, 0.6479], ["O", 0.2597, 0.1322, 0.8287], ["P", 0.7624, 0.2594, 0.9451], ["O", 0.8745, 0.363, 0.9244], ["O", 0.4077, 0.7499, 0.9098], ["Ti", 0.0359, 0.4033, 0.8969], ["O", 0.0818, 0.402, 0.7273], ["O", 0.029, 0.0324, 0.6256], ["O", 0.1351, 0.5301, 0.9283], ["Ti", 0.9606, 0.6671, 0.9466], ["O", 0.1769, 0.8215, 0.626], ["P", 0.6701, 0.0064, 0.6373], ["O", 0.1587, 0.7034, 0.7812], ["Ti", 0.4102, 0.5974, 0.8972], ["O", 0.9025, 0.2004, 0.8848], ["O", 0.2056, 0.443, 0.8847], ["O", 0.3035, 0.2087, 0.8796], ["P", 0.9276, 0.2838, 0.7228], ["O", 0.4702, 0.9634, 0.9647], ["O", 0.8072, 0.1416, 0.6251], ["O", 0.8747, 0.9896, 0.9146], ["O", 0.3369, 0.68, 0.6246], ["O", 0.9976, 0.6098, 0.8238], ["O", 0.5568, 0.5078, 0.9623], ["P", 0.1791, 0.116, 0.8589], ["O", 0.4529, 0.6811, 0.8026], ["O", 0.1681, 0.3033, 0.6258], ["Ti", 0.1526, 0.587, 0.7478], ["O", 0.4497, 0.6254, 0.856], ["O", 0.3364, 0.4763, 0.9312], ["O", 0.3021, 0.1648, 0.6255], ["O", 0.6934, 0.3255, 0.9655], ["O", 0.6476, 0.837, 0.9632], ["P", 0.8138, 0.7423, 0.6937], ["P", 0.8058, 0.0309, 0.8889], ["O", 0.642, 0.1461, 0.9273], ["O", 0.6702, 0.8683, 0.6258], ["O", 0.0083, 0.3794, 0.8287], ["O", 0.0371, 0.5275, 0.6273], ["O", 0.621, 0.1313, 0.7163], ["O", 0.3387, 0.1639, 0.9618], ["O", 0.1688, 0.1696, 0.6715], ["P", 0.7855, 0.086, 0.7711], ["O", 0.1366, 0.8734, 0.8143], ["P", 0.067, 0.5304, 0.8399], ["O", 0.7498, 0.9689, 0.7493], ["P", 0.2567, 0.0375, 0.8031], ["O", 0.6718, 0.0149, 0.669], ["O", 0.9507, 0.5423, 0.7482], ["P", 0.3312, 0.7666, 0.6964], ["O", 0.8444, 0.6886, 0.9698], ["O", 0.8243, 0.9848, 0.8584], ["O", 0.3121, 0.643, 0.9667], ["O", 0.0926, 0.1933, 0.8479], ["P", 0.6743, 0.2897, 0.7094], ["P", 0.4067, 0.6944, 0.8328], ["O", 0.6496, 0.9666, 0.8961], ["O", 0.9105, 0.7, 0.7851], ["Ti", 0.7978, 0.5616, 0.7519], ["O", 0.8499, 0.3557, 0.7069], ["O", 0.134, 0.8104, 0.9651], ["O", 0.5096, 0.3444, 0.92], ["O", 0.4053, 0.0476, 0.8083], ["O", 0.7631, 0.5421, 0.9265], ["O", 0.3114, 0.4061, 0.7985], ["O", 0.8821, 0.0979, 0.7969], ["O", 0.2359, 0.7409, 0.724], ["O", 0.2226, 0.0638, 0.7744], ["O", 0.514, 0.4877, 0.6273], ["Ti", 0.3406, 0.1623, 0.9209], ["Ti", 0.6876, 0.9689, 0.7082], ["O", 0.7237, 0.1552, 0.8371], ["O", 0.8065, 0.6309, 0.6271], ["O", 0.6663, 0.3392, 0.6256], ["O", 0.5803, 0.6031, 0.9102], ["O", 0.148, 0.3654, 0.9663], ["P", 0.6068, 0.5021, 0.9302], ["O", 0.8293, 0.1886, 0.9649], ["O", 0.8926, 0.1466, 0.7077], ["O", 0.6312, 0.3318, 0.682]]}, "definitions": "The barrier for holes is the channel's valence edge less the insulator's, and that for electrons is the insulator's conduction edge less the channel's. By our own rule, the glass's valence edge passes over one filled level for every 20 anions, which in oxides usually puts it 0.2 to 0.7 eV under the highest, and with nitrogen can put it further. Its conduction edge passes over up to as many empty levels that are spread over fewer than ten atoms.", "notes_on_the_results": {"known_limit": "Against 12 measured cases on GaN and SiC, ten of this method's conduction edges were within about 0.8 eV, as often high as low. MgO's was about 3 eV too low, and that of an oxide of Al and Ti 1.5 eV too high. So a change in the barrier for electrons between insulators was no better than predicting none. "}, "run_times": ["r²SCAN and HSE06 on the channel's crystal (8 atoms): 8 s on 16 vCPUs (Intel Xeon).", "melt, quench and vibrations of the glass with PET-MAD, 6 runs (109 atoms): 1,399 to 1,584 s each on 4 vCPUs (AMD EPYC, Intel Xeon).", "r²SCAN relaxation of the glass in the DFT code, 6 runs (109 atoms): 301 to 1,093 s each on 16 vCPUs (AMD EPYC, Intel Xeon).", "levels of the glass in the DFT code, once with HSE06 and twice with dielectric-dependent PBE0, 6 runs (109 atoms): 375 to 1,435 s each on 16 vCPUs (AMD EPYC, Intel Xeon).", "melt and quench of the insulator on the channel with PET-MAD, 10 runs (279 atoms): 791 to 1,833 s each on 16 vCPUs (AMD EPYC, Intel Xeon).", "r²SCAN relaxation of the stack in the DFT code, 10 runs (375 atoms): 263 to 806 s each on 16 vCPUs (AMD EPYC, Intel Xeon)."]}